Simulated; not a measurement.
{"formula": "MnTiTaO6", "space_group": "P4_2nm", "property": "infrared spectrum", "method": {"name": "r²SCAN+U (U = 1.7 eV on Mn and 1.4 eV on Ti), from the harmonic vibrations at Γ and the Born charges, with those charges from Berry phases, and with the electronic permittivity in HSE06", "program": "dft", "known_error": "In our tests of r²SCAN on 200 measured infrared and Raman lines of 41 crystals, half of the frequencies were within 1.6% and nine in ten within 7%, soft ones worst, but no intensity was compared with a measurement; none of those tests was on a magnet."}, "notes": ["In our tests HSE06's electronic permittivity was 5% below the measured one in MnO, and 7 to 25% below PBEsol+U's in four oxides.", "By symmetry, the optical modes are 3B1 + 9B2, seen in Raman spectra alone; 8A1 + 14E, seen in both Raman and infrared spectra; and 3A2, seen in neither.", "Only a few kinds of bond are examined in naming a mode's motion, so it may also stretch others.", "The magnetic order has less symmetry than the atoms, and the modes are averaged over its domains, so any splitting that it causes is left out.", "The lines are at their harmonic, transverse frequencies, and a negative one is imaginary. Stability away from Γ wasn't calculated. Intensities are areas, averaged over directions and for a mole of the formula as it's written. A relative one has the largest as 100, and is null where symmetry forbids the line. Brackets give the direction of the field that is absorbed. Only the main shares of the kinetic energy are given.", "The values leave out spin–orbit coupling.", "The remaining notes are on the crystal's structure and ground state.", "In our tests on oxides, the gap in r²SCAN with a U missed measured ones by 0.5 eV on average, and was about as often too wide as too narrow.", "r²SCAN+U can choose the wrong magnetic order, or give one to a crystal that really has none."], "caution": "Some of these results are doubtful; see the notes after them.", "values": {"infrared_active_lines": 22, "strongest_line_cm-1": null, "as_calculated_for_the_unstable_structure": {"strongest_line_cm-1": 265, "its_intensity_km_per_mol": 3099, "total_intensity_km_per_mol": 14293, "highest_polar_longitudinal_frequency_cm-1": 791, "lines": [{"frequency_cm-1": -71, "symmetry": "E (⊥ c)", "relative_intensity": 0, "raman_active": true, "kinetic_energy": "O 83%"}, {"frequency_cm-1": 36, "symmetry": "E (⊥ c)", "relative_intensity": 0, "raman_active": true, "kinetic_energy": "Ta 76%, Ti 23%"}, {"frequency_cm-1": 129, "symmetry": "B2", "relative_intensity": null, "raman_active": true, "kinetic_energy": "Ta 68%"}, {"frequency_cm-1": 139, "symmetry": "B1", "relative_intensity": null, "raman_active": true, "kinetic_energy": "O 100%"}, {"frequency_cm-1": 160, "symmetry": "E (⊥ c)", "relative_intensity": 3, "raman_active": true, "kinetic_energy": "Mn 46%, Ti 35%"}, {"frequency_cm-1": 175, "symmetry": "A2", "relative_intensity": null, "raman_active": false, "kinetic_energy": "O 100%"}, {"frequency_cm-1": 199, "symmetry": "E (⊥ c)", "relative_intensity": 51, "raman_active": true, "kinetic_energy": "Ta 42%, O 40%, Mn 18%"}, {"frequency_cm-1": 246, "symmetry": "A2", "relative_intensity": null, "raman_active": false, "kinetic_energy": "O 100%"}, {"frequency_cm-1": 252, "symmetry": "E (⊥ c)", "relative_intensity": 66, "raman_active": true, "kinetic_energy": "Ti 62%, O 28%"}, {"frequency_cm-1": 265, "symmetry": "A1 (∥ c)", "relative_intensity": 100, "raman_active": true, "kinetic_energy": "O 52%, Ta 40%"}, {"frequency_cm-1": 277, "symmetry": "E (⊥ c)", "relative_intensity": 18, "raman_active": true, "kinetic_energy": "Mn 49%, O 45%"}, {"frequency_cm-1": 285, "symmetry": "B2", "relative_intensity": null, "raman_active": true, "kinetic_energy": "Mn 46%, Ta 22%, O 21%"}, {"frequency_cm-1": 309, "symmetry": "E (⊥ c)", "relative_intensity": 4, "raman_active": true, "kinetic_energy": "O 37%, Mn 36%, Ti 20%"}, {"frequency_cm-1": 323, "symmetry": "E (⊥ c)", "relative_intensity": 5, "raman_active": true, "kinetic_energy": "O 73%"}, {"frequency_cm-1": 329, "symmetry": "E (⊥ c)", "relative_intensity": 0, "raman_active": true, "kinetic_energy": "O 92%"}, {"frequency_cm-1": 339, "symmetry": "B1", "relative_intensity": null, "raman_active": true, "kinetic_energy": "O 100%"}, {"frequency_cm-1": 346, "symmetry": "A1 (∥ c)", "relative_intensity": 95, "raman_active": true, "kinetic_energy": "Mn 46%, O 24%, Ti 22%"}, {"frequency_cm-1": 360, "symmetry": "B2", "relative_intensity": null, "raman_active": true, "kinetic_energy": "Ti 49%, O 31%, Mn 20%"}, {"frequency_cm-1": 369, "symmetry": "B1", "relative_intensity": null, "raman_active": true, "kinetic_energy": "O 100%"}, {"frequency_cm-1": 390, "symmetry": "A1 (∥ c)", "relative_intensity": 0, "raman_active": true, "kinetic_energy": "Ti 63%, Mn 29%"}, {"frequency_cm-1": 413, "symmetry": "A2", "relative_intensity": null, "raman_active": false, "kinetic_energy": "O 100%"}, {"frequency_cm-1": 413, "symmetry": "E (⊥ c)", "relative_intensity": 2, "raman_active": true, "kinetic_energy": "O 96%", "motion": "stretches Ti–O"}, {"frequency_cm-1": 446, "symmetry": "B2", "relative_intensity": null, "raman_active": true, "kinetic_energy": "O 88%"}, {"frequency_cm-1": 450, "symmetry": "E (⊥ c)", "relative_intensity": 7, "raman_active": true, "kinetic_energy": "O 94%"}, {"frequency_cm-1": 506, "symmetry": "E (⊥ c)", "relative_intensity": 17, "raman_active": true, "kinetic_energy": "O 97%", "motion": "stretches Ti–O and Ta–O"}, {"frequency_cm-1": 507, "symmetry": "A1 (∥ c)", "relative_intensity": 0, "raman_active": true, "kinetic_energy": "O 100%"}, {"frequency_cm-1": 533, "symmetry": "A1 (∥ c)", "relative_intensity": 3, "raman_active": true, "kinetic_energy": "O 98%"}, {"frequency_cm-1": 546, "symmetry": "B2", "relative_intensity": null, "raman_active": true, "kinetic_energy": "O 92%", "motion": "stretches Ti–O"}, {"frequency_cm-1": 547, "symmetry": "E (⊥ c)", "relative_intensity": 86, "raman_active": true, "kinetic_energy": "O 83%", "motion": "stretches Ta–O and Ti–O"}, {"frequency_cm-1": 606, "symmetry": "E (⊥ c)", "relative_intensity": 2, "raman_active": true, "kinetic_energy": "O 97%", "motion": "stretches Ta–O"}, {"frequency_cm-1": 607, "symmetry": "B2", "relative_intensity": null, "raman_active": true, "kinetic_energy": "O 98%", "motion": "stretches Ta–O"}, {"frequency_cm-1": 618, "symmetry": "A1 (∥ c)", "relative_intensity": 0, "raman_active": true, "kinetic_energy": "O 100%", "motion": "stretches Ta–O"}, {"frequency_cm-1": 704, "symmetry": "A1 (∥ c)", "relative_intensity": 0, "raman_active": true, "kinetic_energy": "O 99%"}, {"frequency_cm-1": 707, "symmetry": "B2", "relative_intensity": null, "raman_active": true, "kinetic_energy": "O 84%", "motion": "stretches Ti–O"}, {"frequency_cm-1": 717, "symmetry": "B2", "relative_intensity": null, "raman_active": true, "kinetic_energy": "O 85%", "motion": "stretches Ta–O and Ti–O"}, {"frequency_cm-1": 790, "symmetry": "A1 (∥ c)", "relative_intensity": 0, "raman_active": true, "kinetic_energy": "O 100%", "motion": "stretches Ta–O"}, {"frequency_cm-1": 816, "symmetry": "B2", "relative_intensity": null, "raman_active": true, "kinetic_energy": "O 97%", "motion": "stretches Ta–O"}]}}, "structure": {"cell": {"a": 4.7, "c": 8.914}, "sites": [["Mn", "2a", 0, 0, 0], ["Ti", "2a", 0, 0, 0.3334], ["Ta", "2a", 0, 0, 0.6651], ["O", "4c", 0.1872, 0.1872, 0.4961], ["O", "4c", 0.1947, 0.1947, 0.1652], ["O", "4c", 0.1962, 0.1962, 0.8322]], "relaxed_in": "r²SCAN+U (U = 1.7 eV on Mn and 1.4 eV on Ti)", "starting_structure": "a calculated one from the Alexandria database"}, "ground_state": {"method": "r²SCAN+U", "program": "dft", "energy_above_hull_meV_per_atom": 15, "magnetic_order": "antiferromagnetic"}, "notes_on_the_results": {"notes": ["The second strongest line, at 346 cm⁻¹, is 95% as strong as the strongest, so a small error could make them change places. No line or strength counts as a value, since the structure is unstable.", "The Born charges, as means over directions and each element's atoms, are 3.55 for Mn, 6.05 for Ti, 7.28 for Ta and −2.81 for O. A line's dipole needn't follow from the mean Born charges, since their principal values run from 2.91 to 4.33 for Mn, from 4.49 to 7.30 for Ti, from 5.20 to 8.73 for Ta and from −4.53 to −1.22 for O.", "An imaginary frequency means that in r²SCAN+U the crystal would distort along that vibration. Moving the atoms along the vibration at 71i cm⁻¹ would lower the space group to Cm or Pc, or further, depending on how its components are combined."]}, "run_times": {"this_property": ["r²SCAN+U finite-difference Γ-point phonons with their ground state (36 atoms, 60 k-points, spin-polarised): 61 min on 16 vCPUs (Intel Xeon).", "r²SCAN+U single point with Berry-phase polarisation, 55 runs (36 atoms, 160 k-points, spin-polarised): 45 s to 5.9 min each on 16 vCPUs, summing to 2.4 h.", "HSE06 single point (36 atoms, 24 k-points, spin-polarised): 9.7 min on 16 vCPUs (AMD EPYC).", "HSE06 DFPT permittivity and Born charges with their ground state (36 atoms, 24 k-points, further k-points of its own for the field's response, spin-polarised): 9.7 min on 32 vCPUs (AMD EPYC).", "Together these used 62 vCPU-hours."]}}